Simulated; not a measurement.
{"formula": "BaSbO2Cl", "space_group": "Cmcm", "property": "point defect", "of": {"defect": "Sn on Sb's site"}, "method": {"name": "HSE06 supercell at one k-point, with the atoms held where r²SCAN left them after a search in PBEsol, and corrected for its size", "program": "VASP 6.6.1, with our DFT code for the band gap and the permittivities, and pydefect 0.10.1 for the correction"}, "notes": ["Charges from +1 to −1 were calculated, in a supercell of 60 atoms whose images lie 11.1 Å apart. There, at one mean-value k-point, away from Γ, VASP relaxed nine defect structures with PBEsol, and then, with r²SCAN, the best at each charge that the defect held. A relaxation stops, often at its first step in the second functional, once it is predicted to gain under 4 meV more in the first or 8 meV in the second, and that gain is counted. One that runs out of steps may have up to 50 meV left. The size correction (after Kumagai and Oba) uses a static permittivity of 9.1 to 12.3 by axis.", "Only the nearest neighbours are listed, so longer bonds may be left out.", "The remaining notes are on the crystal's structure and ground state.", "The gap in r²SCAN is typically 20 to 30% too narrow, by our tests."], "caution": "Some of these results are doubtful; see the notes after them.", "values": {"host_band_gap_eV": 3.98, "stable_charges": [1, 0, -1], "transition_levels": [{"charges": "+1/0", "above_valence_band_eV": 0.91, "below_conduction_band_eV": 3.07}, {"charges": "0/-1", "above_valence_band_eV": 1.42, "below_conduction_band_eV": 2.56}]}, "structure": {"cell": {"a": 5.88, "b": 12.924, "c": 5.544}, "sites": [["Ba", "4c", 0, 0.1278, 0.25], ["Sb", "4c", 0, 0.4311, 0.25], ["O", "8e", 0.2837, 0, 0], ["Cl", "4c", 0, 0.7518, 0.25]], "relaxed_in": "r²SCAN", "starting_structure": "a measured one from the Crystallography Open Database"}, "ground_state": {"method": "r²SCAN", "program": "our DFT code", "energy_above_hull_meV_per_atom": 0, "magnetic_order": "none"}, "notes_on_the_results": {"notes": ["VASP then ran HSE06 on three of the defect's structures and on the perfect cell, with the atoms held. Those are the states that were stable in r²SCAN or might become so, and the hybrid hasn't tested any other charge. The valence-band top is the perfect cell's highest level, moved by r²SCAN's step from its k-point to the true top, and the gap of 4.0 eV is HSE06's by our DFT code. These values leave out spin–orbit coupling, which narrows the ground state's gap by 0.02 eV.", "As the Fermi level rises through the gap, the defect's charge goes from +1 to 0, then −1. (+1/0) lies 0.91 eV above the valence-band top and 3.07 eV below the conduction-band bottom. (0/−1) lies 1.42 eV above the valence-band top and 2.56 eV below the conduction-band bottom.", "Counting from the valence-band top, the study from r²SCAN's energies, in the same gap, has (+1/0) at 0.78 eV; (0/−1) at 1.44 eV.", "At a charge of −1, it has 4 O at 2.20 Å, where Sb had 4 O at 2.08 Å. At a charge of 0, with one unpaired electron and 47% of the atoms' spin on one Sn, it has 4 O at 2.09 Å, where Sb had 4 O at 2.08 Å. At a charge of +1, it has 4 O at 1.99 Å and 1 Cl at 2.78 Å, where Sb had 4 O at 2.08 Å, and lies 1.0 Å off the site.", "HSE06 often makes so wide a gap too narrow, by a few tenths of an eV or, in the widest, by over 2 eV, so levels may lie further from one edge or both than is given, and one just inside the true gap may be missed."], "on_the_method": {"known_error": "Twenty donors' levels were 0.13 eV from measured ones on average, but the eight deeper than 0.1 eV were 0.3 off and the worst 1.2."}}, "run_times": {"this_property": ["Our DFT code, r²SCAN single point (10 atoms, 48 k-points): 7 s on 4 vCPUs (AMD EPYC).", "Our DFT code, HSE06 single point with band energies (10 atoms, 36 k-points, bands at 3 k-points): 43 s on 16 vCPUs (AMD EPYC).", "Our DFT code, r²SCAN single point with band energies (10 atoms, 90 k-points, bands at 4 k-points): 10 s on 4 vCPUs (AMD EPYC).", "Our DFT code, r²SCAN DFPT Γ-point phonons, permittivity and Born charges with their ground state (10 atoms, 48 k-points, further k-points of its own for the field's response): 26 s on 16 vCPUs (AMD EPYC).", "pydefect, finite-size charge corrections, 10 runs: 2 to 3 s each on 4 vCPUs, summing to 25 s.", "Its runs, timed or not, include those on the perfect crystal, and the semilocal search for the defect's structures."]}}